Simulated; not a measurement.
{"film": "amorphous SiO₂ of low density", "guest": "Ir", "charge": "0", "method": "Plane-wave PAW DFT in our DFT code, at Γ, in fixed periodic cells with one added atom of the guest. Many starts were proposed by a learned potential, and r²SCAN found every structure here, with a cutoff of 330 eV, coarse grids and a held total spin. Energies are single points at those structures, with a free spin and the program's search for lower electronic states, in r²SCAN, r²SCAN+rVV10 and PBEsol at 570 eV, and in HSE06 and DD-PBE0 at 510 eV. (The cutoffs are smooth, and the program's warnings quote their upper ends, 10% higher.) Another method may prefer another site, spin or path than r²SCAN's. DD-PBE0 is PBE0 with 1/ε∞ of exact exchange, here 0.51. A full shell with a wide gap was tested for a magnetic state only in r²SCAN. There is no spin–orbit coupling, and no thermal or zero-point term. A cell's highest filled and lowest empty Kohn–Sham levels are given where they lie at the guest, shifted for its images, which can put them outside the gap.", "cells": "The film is modelled by 5 periodic cells, with no surface, which were chosen from 12 for a low energy and a wide gap. Each was built from chosen groups, with no dangling bond, by Wooten, Winer and Weaire's bond switching on our own rough springs, at a chosen 1.8 g/cm³, so its chemistry is assumed, and a deposited film has more defects. The learned potential PET-MAD-S 1.6 then relaxed each, with or without a brief anneal, and kept whichever of 60 or more local disturbances lowered it, and r²SCAN+rVV10 relaxed it to zero stress. This record uses 2 of them.", "check_against_measurements": "This film and charge haven't been checked. In the method's main check, which it missed, singly charged ions' barriers in SiO₂ and As₂Se₃ were about a quarter too low. Six looser comparisons were from 56% too low to 31% too high, and four disputed or doubtful measurements were missed by factors of 2 to 9.", "known_errors": "Cells' barriers scatter by a median 21% of their mean. A missed chain leaves a barrier too high, and a missed site too low. Searched twice as hard from another seed, 11 barriers under 2.8 eV moved by a mean of 7% (37% at worst). Higher ones are usually too high: 11 moved by a mean of 12% (39% at worst), mostly downwards. The RPA, at r²SCAN's structures, differed from 113 full shells' barriers by a mean of 4%, and VASP's r²SCAN from 14 barriers by 1%. In cells four times as large, 9 barriers at charge +1 moved by a mean of 1.4%, and 3 other saddles weren't found again. Real films have rarer and deeper traps, and other defects, than a few small cells do.", "film_alone": {"atoms_in_a_cell": {"Si": 36, "O": 72}, "density_g_per_cm3": 1.97, "r²SCAN_permittivity_at_Γ_as_a_median_of_three_cells": {"static": 3.31, "optical": 1.98}, "gap_at_Γ_eV": {"r²SCAN": 6.48, "r²SCAN+rVV10": 6.36, "PBEsol": 5.73, "HSE06": 7.53, "DD-PBE0": 10.99}}, "definitions": "A cell's barrier is the highest top on the lowest chain of hops found that takes the guest from its lowest site to a site at least 10 Å away, and counts from the lowest site. The search, in r²SCAN, pulled the guest from the low sites in many directions, ran elastic bands between some of them, converged the saddles that mattered, and relaxed to both sides of each. The other methods were run only at the first site and r²SCAN's one or two highest tops, so they can miss their own highest. It's that atom's own barrier, with no field and no other defect. The charge is the whole cell's, and the barrier has no correction for its images. The film's strain energy is that of its atoms as they stand, with the guest taken away, over the untouched film. Its lasting change compares the last site with the first, each emptied and relaxed. Two of the film's atoms count as bonded up to 0.33 Å over their covalent radii's sum, unless both are Si, Ge, B or P and they share two or more N, O or C neighbours. A bond is listed as broken or made only if their distance also changes by over 0.5 Å, and a metal's contacts with metals, Si or Ge aren't listed.", "this_charge's_mean_energy_over_the_stablest_at_mid-gap_eV": {"r²SCAN": 0.0, "HSE06": 0.0}, "mean_barrier_eV": {"r²SCAN": 2.4, "r²SCAN+rVV10": 2.39, "PBEsol": 2.61, "HSE06": 2.39, "DD-PBE0": 2.33}, "methods_spread_percent_of_r²SCAN's": 12, "methods_agree_on_the_cells'_order": false, "rates": {"about": "log₁₀ of the rate a second of such a move, from each method's mean barrier, with an assumed prefactor of 10¹³ a second, no field, and the film and the charge unchanged. An error of 0.2 eV is 1.5 powers of ten at 400 °C.", "100 °C": {"r²SCAN": -19.4, "r²SCAN+rVV10": -19.3, "PBEsol": -22.3, "HSE06": -19.3, "DD-PBE0": -18.5, "r²SCAN's_slowest_and_fastest_cells": [-19.6, -19.2]}, "400 °C": {"r²SCAN": -5.0, "r²SCAN+rVV10": -4.9, "PBEsol": -6.5, "HSE06": -4.9, "DD-PBE0": -4.4, "r²SCAN's_slowest_and_fastest_cells": [-5.1, -4.9]}}, "by_cell": {"cell 1": {"search": "300 pulls and 13 bands met 173 sites and 27 converged saddles, in 10,313 force calls, of which the last 4,068 gained little or nothing.", "barrier_eV": {"r²SCAN": 2.39, "r²SCAN+rVV10": 2.35, "PBEsol": 2.76, "HSE06": 2.38, "DD-PBE0": 2.36}, "r²SCAN": {"lowest_site": {"film's_bonds_changed": {"broken": {"Si–O": 1}}, "neighbours_Å": "O 1.88, O 2.10, Si 2.23", "guest's_Bader_charge_e": -0.16, "cell's_moment_μB": 1.0, "guest's_Hirshfeld_moment_μB": 0.82, "highest_filled_level": {"over_the_film's_valence_edge_eV": 2.6, "share_on_the_guest": 0.86}, "lowest_empty_level": {"over_the_film's_valence_edge_eV": 4.26, "share_on_the_guest": 0.75}, "film's_strain_energy_eV": 5.29, "atoms_within_3.6_Å_of_the_guest_xyz": "O -0.33 -1.00 -1.55; O -0.03 1.22 1.71; Si 0.82 1.76 -1.08; Si -1.51 0.70 2.32; O 1.45 2.72 0.11; O -2.72 0.94 1.28; Si 0.68 2.75 1.51; O -0.34 2.71 -1.72; O -1.41 -0.84 2.80; Si -0.56 -2.53 -1.96; O 2.00 1.44 -2.14"}, "highest_top": {"distance_from_the_lowest_site_Å": 9.8, "film's_bonds_changed_since_then": {"made": {"Si–O": 1}}, "neighbours_Å": "O 2.04, Si 2.27, O 2.62", "guest's_Bader_charge_e": -0.08, "cell's_moment_μB": 1.0, "guest's_Hirshfeld_moment_μB": 0.97, "highest_filled_level": {"over_the_film's_valence_edge_eV": 2.43, "share_on_the_guest": 0.81}, "lowest_empty_level": {"over_the_film's_valence_edge_eV": 3.61, "share_on_the_guest": 0.88}, "film's_strain_energy_eV": 2.69, "atoms_within_3.6_Å_of_the_guest_xyz": "O -0.10 0.29 2.02; Si -1.89 0.06 1.26; O -1.37 -0.42 -2.20; O -2.75 -0.89 0.18; Si -2.30 -1.48 -1.27; O -2.38 1.63 1.08; Si 0.88 0.50 3.31; O -1.55 -2.94 -1.24"}, "hops": [{"top_eV": 2.09, "neighbours_at_the_top_Å": "O 1.92, Si 2.25, O 2.32, O 2.47", "next_site_eV": 0.66, "neighbours_there_Å": "O 1.94, Si 2.25, O 2.26, O 2.55", "guest_moves_Å": 3.1, "film's_largest_move_Å": 1.4, "lesser_sites_passed": 4}, {"top_eV": 1.25, "neighbours_at_the_top_Å": "O 1.89, O 2.24, Si 2.24", "next_site_eV": 0.36, "neighbours_there_Å": "O 1.87, O 2.06, Si 2.23", "guest_moves_Å": 1.2, "film's_largest_move_Å": 1.3}, {"top_eV": 1.56, "neighbours_at_the_top_Å": "O 1.90, O 2.26, Si 2.26", "next_site_eV": 0.68, "neighbours_there_Å": "O 1.92, O 2.09, Si 2.26", "guest_moves_Å": 3.8, "film's_largest_move_Å": 1.3, "lesser_sites_passed": 3}, {"top_eV": 2.03, "neighbours_at_the_top_Å": "O 1.95, O 2.06, Si 2.44, Si 2.44", "next_site_eV": 0.96, "neighbours_there_Å": "O 1.86, Si 2.23", "guest_moves_Å": 2.5, "film's_largest_move_Å": 1.5}, {"top_eV": 2.34, "neighbours_at_the_top_Å": "O 2.33, Si 2.41, O 2.54, O 2.59", "next_site_eV": 1.36, "neighbours_there_Å": "O 1.88, Si 2.20", "guest_moves_Å": 1.5, "film's_largest_move_Å": 1.1, "lesser_sites_passed": 1}, {"top_eV": 2.39, "neighbours_at_the_top_Å": "O 2.04, Si 2.27, O 2.62", "next_site_eV": 0.82, "neighbours_there_Å": "O 1.90, O 2.19, Si 2.23", "guest_moves_Å": 4.8, "film's_largest_move_Å": 1.2, "lesser_sites_passed": 3}], "film's_bonds_changed_at_the_end": {"broken": {"Si–O": 1}, "made": {"Si–O": 1}}, "lasting_change_in_the_film_eV": 0.0}}, "cell 2": {"search": "9 paths that a learned potential proposed, 190 pulls (17 of them drawing together atoms of the film that had lost a bond) and 9 bands met 145 sites and 33 converged saddles, in 8,455 force calls, of which the last 3,750 gained little or nothing.", "barrier_eV": {"r²SCAN": 2.42, "r²SCAN+rVV10": 2.43, "PBEsol": 2.46, "HSE06": 2.39, "DD-PBE0": 2.3}, "r²SCAN": {"lowest_site": {"film's_bonds_changed": {"broken": {"Si–O": 1}}, "neighbours_Å": "O 1.90, O 2.17, Si 2.21", "guest's_Bader_charge_e": -0.15, "cell's_moment_μB": 1.0, "guest's_Hirshfeld_moment_μB": 0.83, "highest_filled_level": {"over_the_film's_valence_edge_eV": 2.71, "share_on_the_guest": 0.82}, "lowest_empty_level": {"over_the_film's_valence_edge_eV": 4.22, "share_on_the_guest": 0.76}, "film's_strain_energy_eV": 4.99, "atoms_within_3.6_Å_of_the_guest_xyz": "O -0.67 -1.00 -1.47; O 0.71 1.38 1.51; Si 2.10 -0.68 -0.12; O 2.83 -0.23 1.29; O 2.90 0.09 -1.31; O 0.54 -2.78 1.50; Si 2.38 1.21 1.79; O -0.23 3.21 -0.09; O 0.36 1.98 -2.52; Si 0.00 -1.67 -2.78; Si 0.00 2.91 1.48; O -2.70 1.71 0.67; O 2.39 -2.28 -0.24; Si -0.67 2.87 -1.64; O -2.10 2.12 -1.79"}, "highest_top": {"distance_from_the_lowest_site_Å": 6.5, "film's_bonds_changed_since_then": {"made": {"Si–O": 1}}, "neighbours_Å": "O 2.20, O 2.27, Si 2.29", "guest's_Bader_charge_e": -0.06, "cell's_moment_μB": 1.0, "guest's_Hirshfeld_moment_μB": 0.9, "highest_filled_level": {"over_the_film's_valence_edge_eV": 3.29, "share_on_the_guest": 0.9}, "lowest_empty_level": {"over_the_film's_valence_edge_eV": 4.63, "share_on_the_guest": 0.58}, "film's_strain_energy_eV": 1.55, "atoms_within_3.6_Å_of_the_guest_xyz": "O -1.31 0.36 -1.74; O -1.35 0.95 1.56; Si -1.12 -0.82 1.82; O 0.26 -1.80 1.89; Si -0.22 0.09 -2.96; O 2.57 -1.46 -1.05; O 0.65 -1.26 -2.82; O -2.44 -1.74 1.43; O 0.78 1.36 -2.94; Si -2.92 0.82 -1.69; Si -2.74 1.72 1.28; O -3.30 1.18 -0.17"}, "hops": [{"top_eV": 2.05, "neighbours_at_the_top_Å": "O 2.13, O 2.22, O 2.29, Si 2.34, Si 2.56", "next_site_eV": 0.66, "neighbours_there_Å": "O 1.94, O 2.18, Si 2.24, O 2.60", "guest_moves_Å": 2.8, "film's_largest_move_Å": 1.5, "lesser_sites_passed": 1}, {"top_eV": 2.37, "neighbours_at_the_top_Å": "O 2.21, O 2.27, O 2.32, Si 2.40", "next_site_eV": 0.74, "neighbours_there_Å": "O 1.88, Si 2.25, O 2.50", "guest_moves_Å": 2.4, "film's_largest_move_Å": 1.3, "lesser_sites_passed": 3}, {"top_eV": 2.41, "neighbours_at_the_top_Å": "O 2.14, Si 2.28, O 2.30, O 2.51", "next_site_eV": 1.02, "neighbours_there_Å": "O 1.89, O 2.13, Si 2.21", "guest_moves_Å": 3.7, "film's_largest_move_Å": 1.4, "lesser_sites_passed": 2}, {"top_eV": 2.2, "neighbours_at_the_top_Å": "O 1.96, Si 2.29, O 2.30", "next_site_eV": 1.09, "neighbours_there_Å": "O 1.91, Si 2.21, O 2.46", "guest_moves_Å": 4.1, "film's_largest_move_Å": 1.2, "lesser_sites_passed": 1}, {"top_eV": 2.42, "neighbours_at_the_top_Å": "O 2.20, O 2.27, Si 2.29", "next_site_eV": 0.97, "neighbours_there_Å": "O 1.88, O 2.19, Si 2.22, O 2.51", "guest_moves_Å": 3.6, "film's_largest_move_Å": 1.3, "lesser_sites_passed": 4}, {"top_eV": 1.6, "neighbours_at_the_top_Å": "O 1.88, Si 2.21", "next_site_eV": 1.44, "neighbours_there_Å": "O 1.89, Si 2.24, O 2.35", "guest_moves_Å": 2.1, "film's_largest_move_Å": 0.6, "lesser_sites_passed": 1}], "film's_bonds_changed_at_the_end": {"broken": {"Si–O": 1}, "made": {"Si–O": 1}}, "lasting_change_in_the_film_eV": 0.0}}}, "run_times": ["further relaxations at one charge, in r²SCAN at the searches' cutoff, in our DFT code, 2 runs (109 atoms): 176 to 194 s each on one H100.", "a stretch of the search for hops, in r²SCAN at the searches' cutoff, in our DFT code, 3 runs (109 atoms): 1,153 to 3,314 s each on one H100.", "bands that could complete a lower chain, in r²SCAN at the searches' cutoff, in our DFT code (109 atoms): 75 s on one H100.", "single points in r²SCAN, with the search for lower states, in our DFT code, 6 runs (108 to 109 atoms): 273 to 895 s each on 8 vCPUs (AMD EPYC 9755).", "single points in r²SCAN, then r²SCAN+rVV10, then PBEsol, with the search for lower states, in our DFT code, 6 runs (109 atoms): 234 to 698 s each on 8 vCPUs (AMD EPYC 9755).", "single points in HSE06, then DD-PBE0, with the search for lower states, in our DFT code, 6 runs (109 atoms): 38 to 68 s each on one H100.", "relaxations of the film with the guest taken out, in r²SCAN at the searches' cutoff, in our DFT code, 2 runs (108 atoms): 162 to 217 s each on 4 vCPUs (AMD EPYC 9755).", "searches for saddles and their ends with a learned potential, and not DFT, 2 runs (109 atoms): 269 to 327 s each on one shared H100.", "saddles from proposed paths, in r²SCAN at the searches' cutoff, in our DFT code (109 atoms): 485 s on one H100."]}